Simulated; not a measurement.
{"formula": "ZnO", "space_group": "F-43m", "property": "effective masses", "method": {"name": "r²SCAN without spin–orbit coupling or phonons, as the bare bands' conductivity masses, averaged over each edge's carriers at 300 K", "program": "The DFT code and BoltzTraP2 26.3.1"}, "notes": ["The distance to the next band is the least at one k-point, among the states within 0.1 eV of the edge.", "The remaining notes are on the crystal's structure and ground state.", "A real form can lie above another if it is made at high pressure or temperature. DFT can also misrank two forms, as r²SCAN puts rutile above anatase, and hcp Co above bcc.", "The gap of an oxide of Zn, Cd, In or tetravalent Sn in r²SCAN is often half the real one."], "caution": "Some of these results are doubtful; see the notes after them.", "structure": {"cell": {"a": 4.553}, "sites": [["Zn", "4a", 0, 0, 0], ["O", "4c", 0.25, 0.25, 0.25]], "relaxed_in": "r²SCAN", "starting_structure": "a calculated one from the Materials Project"}, "values": {"electron_mass_mₑ": 0.2, "electron_density_of_states_mass_mₑ": 0.19, "effective_density_of_conduction_states_at_300_K_per_cm3": 2e+18, "conduction_bottom_at": "Γ", "distance_to_the_next_conduction_band_eV": "over 5", "hole_mass_mₑ": 1.6, "hole_density_of_states_mass_mₑ": 3.9, "effective_density_of_valence_states_at_300_K_per_cm3": 2e+20, "valence_top_at": "Γ", "distance_to_the_next_valence_band_eV": 0.0}, "measured": ["Measured on ZnO (wurtzite, P63mc): electron mass 0.27 m_e.", "Measured on ZnO (wurtzite, P63mc): electron mass 0.24 m_e.", "Measured on ZnO (P63mc): electron mass 0.24 m_e (298 K).", "Measured on ZnO (P63mc): hole mass 0.59 m_e (overall value).", "Measured on ZnO (wurtzite, P63mc): hole mass 0.59 m_e (single value)."], "ground_state": {"method": "r²SCAN", "program": "dft", "energy_above_hull_meV_per_atom": 9, "magnetic_order": "none"}, "notes_on_the_results": {"notes": ["Electrons, whose edge lies at Γ: 0.20 mₑ in all directions. Their density-of-states mass, with all bands and valleys, is 0.19 mₑ. At the edge's own wavevector, the next band lies 13.25 eV higher. Among the states within 0.1 eV of the edge, that vertical distance falls to about 13.04 eV.", "Three bands meet at the valence top.", "The gap of these bands, 1.13 eV, is well under HSE06's with spin–orbit coupling, 2.38, so a light band's mass is probably too light.", "The remaining notes are on the crystal's structure and ground state.", "The crystal lies 9 meV per atom above another structure of this formula, a measured one (COD 2300450) in space group P6_3mc."], "on_the_method": {"known_error": "These bands' gap is far from HSE06's, which our tests don't cover, and a light band's mass can then be off by a factor of two or more."}}, "run_times": {"this_property": ["r²SCAN single point with band energies, 6 runs (2 atoms, 7×7×7 k-mesh): from 1 s (bands at 43 k-points) to 5 s (bands at 320 k-points) on 4 vCPUs, summing to 18 s.", "BoltzTraP2, band interpolation and Boltzmann transport (2 atoms, 4 bands, 339 irreducible k-points): 65 s on 4 vCPUs (AMD EPYC).", "Together these used 5.5 vCPU-minutes."]}}